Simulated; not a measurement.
{"formula": "Ba2Mg4Zn3Ga", "space_group": "P-4m2", "property": "orbital make-up of the electronic states", "method": {"name": "r²SCAN, with Löwdin's projections of the states", "program": "our DFT code", "known_error": "In our tests on 61 crystals, our DFT code and VASP agreed within 0.05 eV on a centre and 1 point on a share nine times in ten, but another choice of orbitals often changes a share by 10 to 60% of itself, and typically moves a centre by 0.1 eV, or by 0.3 for an early metal's d and 0.7 for a metal's p."}, "notes": ["Our DFT code projects the states on free atoms' orbitals, made orthogonal by Löwdin's method, and our own script averages over energy, so counts and shares are approximate.", "A shell's centre is the mean energy of the middle 80% of its filled states, over all its element's atoms, and its marks are the means around their 10% and 90% points. Its count includes its share of the bonds, so a formally empty shell has one too.", "In our tests against measurement (in arXiv:1505.05245 and arXiv:2007.11150), r²SCAN put the d states of Zn and Cd 1.6 to 3.2 eV too high.", "Energies are from the Fermi level, and states are counted down to −17 eV. A shell may have gaps between its marks, so its centre is a mean and needn't be a level. Weight in a distant band can pull a mark far out, and the centre too.", "Densities of states are of both spins, and are converged to about 5%, except beside narrow peaks and in dips. Those at the Fermi level are averaged over about 0.1 eV, so beside a steep edge they take in its tail.", "The empty d shell of Ba is projected on for the shares, and not for the counts.", "The d shell of Ba is wide enough to take in part of the neighbours' states, so its weight at the Fermi level can be too high.", "These states are calculated without spin–orbit coupling, which would split Ba 5p.", "The remaining notes are on the crystal's structure and ground state.", "r²SCAN can give a metal moments that are too large, or that the real one lacks, and can choose the wrong order."], "caution": "Some of these results are doubtful; see the notes after them.", "structure": {"cell": {"a": 4.905, "c": 10.939}, "sites": [["Ba", "2g", 0, 0.5, 0.2632], ["Mg", "1a", 0, 0, 0], ["Mg", "1b", 0.5, 0.5, 0], ["Mg", "2g", 0, 0.5, 0.6243], ["Zn", "1c", 0.5, 0.5, 0.5], ["Zn", "2g", 0, 0.5, 0.8784], ["Ga", "1d", 0, 0, 0.5]], "relaxed_in": "r²SCAN", "starting_structure": "a calculated one from the Alexandria database"}, "values": {"filled_shells": {"Ba 5p": {"electrons_per_atom": 6.0, "centre_eV": -13.75, "lower_mark_eV": -13.8, "upper_mark_eV": -13.7}, "Zn 3d": {"electrons_per_atom": 10.0, "centre_eV": -7.28, "lower_mark_eV": -7.4, "upper_mark_eV": -7.2}, "Ga 4s": {"electrons_per_atom": 1.7, "centre_eV": -5.82, "lower_mark_eV": -7.3, "upper_mark_eV": -2.7}, "Ga 4p": {"electrons_per_atom": 3.5, "centre_eV": -1.54, "lower_mark_eV": -4.6, "upper_mark_eV": -0.3}}, "states_at_the_fermi_level_per_eV_per_atom": 0.56, "mean_states_per_eV_per_atom_in_ranges_from_the_fermi_level": {"−1.5 to 0 eV": 0.53, "−0.3 to 0 eV": 0.65, "0 to 0.3 eV": 0.54, "0 to 1.5 eV": 0.46}, "shares_at_the_fermi_level_percent": {"Ba 5d": 40, "Ga 4p": 13, "Ga 4s": 1, "the rest": 46}, "states_at_the_fermi_level_per_eV_per_atom_of_its_element": {"Ba 5d": 1.13, "Zn 3d": 0.004, "Ga 4s": 0.038, "Ga 4p": 0.74}}, "ground_state": {"method": "r²SCAN", "program": "our DFT code", "energy_above_hull_meV_per_atom": 83, "magnetic_order": "ferromagnetic", "kind_of_order_is_decided_in_this_method": false}, "notes_on_the_results": {"notes": ["Within 1.5 eV of the Fermi level the density of states, per eV and atom and averaged over about 0.1 eV, is highest (0.73) at −0.35 eV. It stays above half of that from −1.58 to +0.97 eV, which reaches beyond those 1.5 eV. Within 1.5 eV of the Fermi level it is lowest (0.33) at +1.10 eV.", "The rest of the states lies in shells that aren't named, such as most elements' outer s, or in no orbital, as between the atoms. At the Fermi level it is so large that the named shells are a poor description. Most metals' empty p shells aren't projected on, so their neighbours' counts and shares take in part of that weight.", "The remaining notes are on the crystal's structure and ground state.", "The magnetic order is undecided, since no order with opposed spins was tried."]}, "run_times": {"this_property": ["Our DFT code, r²SCAN single point with density of states, 2 runs (10 atoms, 196 k-points, 1,176-point k-mesh for the density of states, spin-polarised): 78 to 81 s each on 16 vCPUs.", "Of these, the runs added for the analysis of the shells (methods run: r²SCAN) used 22 vCPU-minutes.", "Of these, the runs added for the analysis of the Fermi level (methods run: r²SCAN) used 21 vCPU-minutes.", "A calculation may also rest on runs that weren't added for it."]}}